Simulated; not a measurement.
{"formula": "Ag2FeGaO4", "space_group": "P-3m1", "property": "band gap", "method": {"name": "HSE06, without phonons or spin–orbit coupling", "program": "dft", "known_error": "In our tests on 44 magnetic insulators of 3d metals, HSE06 missed the measured gap, mostly an edge of absorption, by 0.7 eV on average, and was usually too wide."}, "notes": ["Whether the gap is direct is judged in the zone of the magnetic cell, which is 4 times as large as the crystal's primitive cell and folds its bands.", "The remaining notes are on the crystal's structure and ground state.", "r²SCAN+U can choose the wrong magnetic order, or give one to a crystal that really has none."], "structure": {"cell": {"a": 3.012, "c": 12.442}, "sites": [["Ag", "2d", "1/3", "2/3", 0.2512], ["Fe", "1a", 0, 0, 0], ["Ga", "1b", 0, 0, 0.5], ["O", "2d", "1/3", "2/3", 0.0834], ["O", "2d", "1/3", "2/3", 0.4201]], "relaxed_in": "r²SCAN+U (U = 2.5 eV on Fe)", "starting_structure": "a calculated one from the Open Quantum Materials Database"}, "values": {"band_gap_eV": 2.22, "gap_type": "indirect", "least_direct_gap_eV": 2.29, "sizes_of_the_largest_moments_within_atomic_spheres_μB": {"Fe": 4.04, "O": 0.28}}, "ground_state": {"method": "r²SCAN+U", "program": "dft", "energy_above_hull_meV_per_atom": 2, "band_gap_eV": 1.32, "magnetic_order": "antiferromagnetic"}, "run_times": {"this_property": ["HSE06 single point with band energies, 2 runs (32 atoms, 21 k-points, spin-polarised): 63 s (bands at 1 k-point) and 99 s (bands at 8 k-points) on 32 vCPUs (AMD EPYC)."]}}